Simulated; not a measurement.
{"formula": "YMgAl", "space_group": "P-62m", "property": "Seebeck coefficient against doping and temperature", "of": {"carriers": "electrons"}, "method": {"name": "Boltzmann equation at a constant relaxation time, on HSE06's bands with spin–orbit coupling, as our own script fitted them to its levels and r²SCAN's", "program": "The DFT code and BoltzTraP2 26.3.1", "known_error": "In our tests on five undoped semimetals at 300 K, it had the wrong sign in two, and missed the measured coefficients by 8 to 79 μV/K, while it gave another, Fe₂VAl, a false gap of about 1 eV. In later tests with the DFT code on ScAs and WSi₂, whose bands overlap by over 1 eV, it had the right signs, and missed their small coefficients by up to 7 μV/K. Our only test on a doped crystal whose bands overlap by over 0.1 eV in r²SCAN was Cu₃SbSe₄, which is really a semiconductor, and there it missed measured coefficients by up to 370 μV/K."}, "notes": ["Each mass is that of one parabolic band with as many electrons and the same conductivity or Seebeck coefficient. Those are of the electrons alone, and count the undoped crystal's own among them.", "The values without an axis are for grains of all orientations side by side.", "While one sign of carrier conducts, the coefficient depends on how the relaxation time changes with energy, and not on its length. The second set of values has scattering in proportion to the density of states, which in doped crystals missed measurements by more, nearly always falling short, and sometimes had the wrong sign. Among undoped semimetals it had the measured sign in CoSi, NbP, NbAs, TaAs and ScAs, but on r²SCAN's bands not in Fe₂VAl.", "Doping only moves the Fermi level in the static crystal's bands, which is crude at 10²¹ per cm³. Phonon drag and polarons are left out, and whether the crystal can be so doped or so heated isn't calculated."], "caution": "Some of these results are doubtful; see the notes after them.", "values": {"net_doping_per_cm3": [1e+18, 1e+19, 1e+20, 1e+21], "seebeck_coefficient_microvolt_per_K": {"300 K": [-10, -10, -10, -17], "600 K": [-19, -19, -20, -31], "900 K": [-22, -22, -25, -39]}, "seebeck_coefficient_with_scattering_by_density_of_states_microvolt_per_K": {"300 K": [5, 5, 8, 15], "600 K": [10, 10, 12, 22], "900 K": [7, 8, 10, 22]}, "seebeck_coefficient_by_axis_microvolt_per_K": {"a": {"300 K": [-3, -3, -2, -33], "600 K": [-8, -9, -12, -54], "900 K": [-14, -14, -20, -61]}, "c": {"300 K": [-16, -16, -16, -6], "600 K": [-26, -26, -26, -14], "900 K": [-28, -28, -29, -21]}}, "conductivity_over_relaxation_time_1e18_per_ohm_m_s": {"300 K": [77, 77, 79, 97], "600 K": [77, 78, 79, 99], "900 K": [80, 81, 82, 99]}, "conductivity_over_relaxation_time_by_axis_1e18_per_ohm_m_s": {"a": {"300 K": [47, 47, 48, 57], "600 K": [49, 49, 49, 63], "900 K": [53, 53, 54, 67]}, "c": {"300 K": [140, 140, 140, 180], "600 K": [140, 140, 140, 170], "900 K": [130, 140, 140, 160]}}, "undoped_seebeck_coefficient_microvolt_per_K": {"300 K": -10, "600 K": -19, "900 K": -22}, "undoped_seebeck_coefficient_with_scattering_by_density_of_states_microvolt_per_K": {"300 K": 5, "600 K": 10, "900 K": 7}, "undoped_seebeck_coefficient_by_axis_microvolt_per_K": {"a": {"300 K": -3, "600 K": -8, "900 K": -14}, "c": {"300 K": -16, "600 K": -26, "900 K": -28}}, "undoped_conductivity_over_relaxation_time_1e18_per_ohm_m_s": {"300 K": 77, "600 K": 77, "900 K": 80}, "undoped_conductivity_over_relaxation_time_by_axis_1e18_per_ohm_m_s": {"a": {"300 K": 47, "600 K": 49, "900 K": 53}, "c": {"300 K": 140, "600 K": 140, "900 K": 130}}, "undoped_carriers_of_each_sign_per_cm3": {"300 K": 4.1e+20, "600 K": 4.5e+20, "900 K": 5.3e+20}, "fermi_level_above_the_conduction_band_bottom_eV": {"300 K": [0.25, 0.25, 0.27, 0.4], "600 K": [0.24, 0.24, 0.26, 0.39], "900 K": [0.23, 0.23, 0.25, 0.37]}, "conductivity_mass_in_electron_masses": {"300 K": [0.26, 0.26, 0.28, 0.43], "600 K": [0.29, 0.29, 0.31, 0.45], "900 K": [0.34, 0.34, 0.35, 0.48]}, "seebeck_mass_in_electron_masses": {"300 K": [0.62, 0.62, 0.63, 1.0], "600 K": [0.67, 0.68, 0.7, 1.0], "900 K": [0.78, 0.78, 0.8, 1.0]}, "highest_power_factor_over_relaxation_time_1e10_W_per_m_K2_s": {"300 K": 2.8, "600 K": 9.4, "900 K": 15}, "doping_at_that_power_factor_per_cm3": {"300 K": 1e+21, "600 K": 1e+21, "900 K": 1e+21}, "seebeck_coefficient_at_that_power_factor_microvolt_per_K": {"300 K": -17, "600 K": -31, "900 K": -39}, "overlap_of_these_bands_eV": 0.87}, "structure": {"cell": {"a": 7.361, "c": 4.551}, "sites": [["Y", "3f", 0.4332, 0, 0], ["Mg", "3g", 0.7591, 0, 0.5], ["Al", "1a", 0, 0, 0], ["Al", "2d", "1/3", "2/3", 0.5]], "relaxed_in": "r²SCAN", "starting_structure": "a calculated one from the Materials Project"}, "ground_state": {"method": "r²SCAN", "program": "dft", "energy_above_hull_meV_per_atom": 0, "magnetic_order": "none"}, "notes_on_the_results": {"notes": ["The bands are r²SCAN's, corrected by a fit to HSE06's own levels at 55 k-points. Near the edges the fit misses a point that is left out of it by about 18 meV, on average.", "The bands have an overlap of 0.87 eV, against an overlap of 0.74 eV in r²SCAN with spin–orbit coupling. A narrow gap or an overlap can change much with the method, and these results with it.", "Within 0.3 eV of their bottom, the conduction bands have minima at a point near k = (0.22, 0.22, 0) (6 valleys), at A (one valley, 0.19 eV higher) and at A (one valley, 0.21 eV higher). Here k is in the reciprocal axes of the conventional cell. Valleys with a barrier of under 15 meV between them count as one.", "BoltzTraP2 interpolated the bands from 622 k-points that symmetry leaves distinct, and misses further points in and around the overlap by about 2 meV.", "If the real crystal has a gap, even HSE06 may leave it too narrow or closed, since the structure was relaxed without one, which can move the bonds that set it.", "The undoped crystal's own electrons and holes change the coefficient by 10 μV/K or more up to 10²⁰ per cm³ at 300 K, up to 10²¹ at 600 K and up to 10²¹ at 900 K, and the second set's often at heavier doping and lower temperature too. Those values hang on the overlap, and on giving electrons and holes the same relaxation time.", "The undoped values hang on the overlap, and the coefficient above all on the assumption that electrons and holes have the same relaxation time. At 300, 600 and 900 K the two sets disagree even in its sign, so the bands alone don't settle it.", "The highest power factor is sought among the dopings of 10¹⁷ to 10²¹ per cm³ that give the coefficient the carriers' own sign, and leave the Fermi level within 0.5 eV of the overlap. At 300, 600 and 900 K it is still rising at one of those limits. At 300, 600 and 900 K its coefficient is under 100 μV/K in size, so the carriers' own conduction of heat would leave a poor thermoelectric.", "The remaining notes are on the crystal's structure and ground state.", "Learned potentials relaxed some other structures of this formula and put them higher, and DFT didn't calculate them, so one may still be lower."]}, "run_times": {"this_property": ["r²SCAN+SOC single point with band energies, 9 runs (9 atoms, 324 k-points): from 11 s (bands at 9 k-points) to 45 s (bands at 133 k-points) on 16 vCPUs (AMD EPYC), summing to 4.0 min.", "Gaussian-process model of a hybrid's correction to the bands, 4 runs: 4 to 6 s each on 4 vCPUs (AMD EPYC), summing to 18 s.", "HSE06+SOC single point with band energies, 3 runs (9 atoms, 36 k-points, light settings): from 5.1 min (bands at 14 k-points) to 8.8 min (bands at 18 k-points) on 16 vCPUs (AMD EPYC), summing to 20 min.", "BoltzTraP2, band interpolation and Boltzmann transport (9 atoms, 26 bands, 622 irreducible k-points): 23 s on 4 vCPUs (AMD EPYC).", "BoltzTraP2, band interpolation and search for valleys (9 atoms, 26 bands, 622 irreducible k-points): 19 s on 4 vCPUs (AMD EPYC).", "Together these used 6.4 vCPU-hours."]}}